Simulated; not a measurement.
{"series": "adsorption of a growth species, as the crystal changes (reaction: Sb₂(g) → Sb₂*; face: (001)-2×1; cover: none)", "what_changes": "the crystal", "about": "These values are gathered from the members' own records, and the series may have further members that aren't given here. A pair of members is compared in the methods that have both. The methods disagree on it if two put it in opposite orders, each by more than any stated margin, and it's otherwise too close to tell if one is within that margin. Signs are counted likewise. A percentage is null where the mean size is within the margin. Agreement between methods doesn't show that they're right.", "quantities": [{"quantity": "the adsorption energy, in eV", "methods_and_checks": ["Plane-wave PAW DFT on slabs in the DFT code, with no zero-point terms. A learned potential proposed the structures, r²SCAN+rVV10 converged them, and any other method is a single point on those. This sort of step hasn't been checked against measurements. Where 17 of our saddles' energies from the gas were set against experiments, mostly for small molecules on silicon and metals, r²SCAN+rVV10 was off by 0.38 eV on average (70% of their mean size), and too low in 16. On the same structures the error was 0.30 eV (55%) in rev-vdW-DF2, 0.28 eV (51%) in RPBE. RPBE has no dispersion term, so can put a state that dispersion binds, as it does a large adsorbed molecule, far too high. The methods' agreement is therefore also counted without it."], "members": [{"member": "Ge", "r²SCAN+rVV10": -3.69, "HSE06-D3(BJ)": -3.86, "rev-vdW-DF2": -2.98, "RPBE": -2.29}, {"member": "Si", "r²SCAN+rVV10": -4.68, "HSE06-D3(BJ)": -4.88, "rev-vdW-DF2": -4.11, "RPBE": -3.48}], "agreement": {"margin": 0.03, "all methods but RPBE": {"on_each_member's_sign": {"agree": 2, "disagree": 0}, "on_each_pair's_order": {"agree": 1, "disagree": 0}}, "all methods": {"on_each_member's_sign": {"agree": 2, "disagree": 0}, "on_each_pair's_order": {"agree": 1, "disagree": 0}}, "HSE06-D3(BJ) against r²SCAN+rVV10": {"on_each_member's_sign": {"agree": 2, "disagree": 0}, "on_each_pair's_order": {"agree": 1, "disagree": 0}, "mean_difference": -0.185, "mean_absolute_difference_as_percent_of_the_mean_size": 4.4, "mean_absolute_difference_in_changes_between_members_as_percent_of_their_mean_size": 3.0}, "rev-vdW-DF2 against r²SCAN+rVV10": {"on_each_member's_sign": {"agree": 2, "disagree": 0}, "on_each_pair's_order": {"agree": 1, "disagree": 0}, "mean_difference": 0.64, "mean_absolute_difference_as_percent_of_the_mean_size": 15.3, "mean_absolute_difference_in_changes_between_members_as_percent_of_their_mean_size": 14.1}, "RPBE against r²SCAN+rVV10": {"on_each_member's_sign": {"agree": 2, "disagree": 0}, "on_each_pair's_order": {"agree": 1, "disagree": 0}, "mean_difference": 1.3, "mean_absolute_difference_as_percent_of_the_mean_size": 31.1, "mean_absolute_difference_in_changes_between_members_as_percent_of_their_mean_size": 20.2}}}]}